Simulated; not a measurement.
{"material": "amorphous SiO₂/largely crystalline HfO₂ with an oxide layer of 75% Li and 25% Eu", "family": "dipole layers between amorphous silica and largely crystalline hafnia", "design": {"dopant": "Li", "codopant": "Eu", "share": 25}, "added_cations_1e14_per_cm2": {"Eu": 1.81, "Li": 5.44}, "method": "Learned potentials made this structure. NEP89 quenched the two films, and PET-MAD relaxed them, and then, with every mass set to 25 u, melted the middle of the stack at 5000 K, held it at 3200 K for 4.5 ps, cooled it to 1400 K in 9 ps and then to 100 K, and relaxed it. r²SCAN in VASP at 420 eV (PAW, Γ point, dipole correction) then relaxed it for up to 12 steps, towards 0.12 eV/Å. Atoms tagged 0 stayed where the potentials put them, and those tagged 2 moved as one body. A threshold shift is the vacuum step of a blank, which is the same stack with a layer of HfO₂, less this stack's. The learned potential is poor for open 4f shells, so it melted Y in place of Eu, and only the DFT relaxation tells the two apart. There Eu is trivalent, with its 4f electrons held in the core, so their levels are left out of the gap. Our DFT code has no PAW file of Eu, Gd or Yb with 4f in the core, so VASP calculated these cells. The undoped ones are our DFT code's.", "check_against_measurements": "This method missed its check: for six elements, differences between mean shifts were 0.32 V off, where 0.25 was allowed and predicting no change gives 0.44. That supports a large change's direction, and not its size. The other quantities are unchecked. No measured shift was compared for Eu. No measured shift was compared for Li.", "limits": "There is no silicon channel, gate metal or fixed charge, and the layer was put at the interface by hand. The potentials have no explicit long-range electrostatics. PET-MAD's energies favour large dipoles more than r²SCAN's do, so it probably exaggerates differences between layers. The slab's free faces can set its gap. The melt's height is fixed by an assumed volume for each oxide, which the added thickness mostly repeats.", "note": "This is one small glass. Its step scatters from glass to glass by 0.6 to 1.2 V, depending on the layer, so only the mean of many is a prediction. A state's shares are of its weight inside VASP's PAW spheres, and another division would give other shares.", "zero_of_the_shifts": "The blank only adds HfO₂ to HfO₂, which should shift nothing, yet its vacuum step lies 0.26 ± 0.05 V from that of the stack with no layer, for an unknown cause. So the zero of these shifts is unsure by about that much, and those from the blank were mostly more negative than the measured ones.", "threshold_shift_of_all_cells_V": {"mean": -0.708, "standard_error": 0.075, "cells": 128, "mean_from_the_stack_with_no_layer": -0.443}, "r2SCAN": {"vacuum_step_hafnia_less_silica_eV": -0.304, "slab_gap_eV": 4.083, "highest_filled_state_shares": {"Si": 0.0, "O": 0.94, "Hf": 0.05, "Li": 0.0, "Eu": 0.0}, "lowest_empty_state_shares": {"Si": 0.01, "O": 0.21, "Hf": 0.7, "Li": 0.03, "Eu": 0.05}, "threshold_shift_V": -1.169, "largest_force_left_eV_per_angstrom": 0.133, "dopants": {"Eu": {"effective_coordination_number": 4.56, "oxygen_bond_angstrom": 2.27, "share_of_its_oxygens_on_Si": 0.44, "share_of_its_oxygens_on_Hf": 0.67}, "Li": {"effective_coordination_number": 3.25, "oxygen_bond_angstrom": 1.976, "share_of_its_oxygens_on_Si": 0.5, "share_of_its_oxygens_on_Hf": 0.65}}, "Si_O_Si_bridges": 43, "oxygens_on_one_Si": 10, "O_O_bonds": 0}, "structure_from_the_learned_potentials": {"cell_angstrom": [10.5, 10.5, 28.0], "elements": "Si Si O O O O O Si O O Si O O O Si O O O Si O O Si Si O O O O Si O O O O Si O Si O Si O Si O O O O O Si O Si Si Si O O Si Si O O O O O O Si O O O O O Si O Si Si O Si O O O O Hf O Hf Hf Hf O O O O O O Hf Hf Hf O O O Hf Hf Hf O O O O O Hf O O O O Hf Hf O O Hf O Hf O O O Hf Hf O O O Hf Hf O O Hf O Hf Hf O Hf O Hf O O O O O O O O O O O O O O Li O Eu Li Li O O Li Li Li Eu O", "tags": "00011101010000001100100100011011000111101101111110000000010110110001011022212212211211211212211211212222111122221212121212111122212211111111222211111111111111", "positions_angstrom": [[7.484, 8.54, 6.423], [7.099, 0.85, 6.412], [1.597, 6.34, 6.081], [3.595, 2.072, 14.596], [4.699, 5.549, 11.813], [8.43, 7.967, 10.298], [4.735, 9.194, 9.09], [2.137, 10.203, 11.622], [6.748, 2.186, 5.545], [8.481, 10.041, 11.991], [2.865, 2.581, 6.548], [6.34, 3.605, 7.656], [8.898, 7.745, 6.47], [1.711, 3.65, 6.111], [1.023, 4.974, 6.722], [5.766, 0.5, 7.312], [2.394, 6.648, 12.579], [8.186, 4.337, 12.732], [5.43, 6.338, 6.187], [4.28, 2.982, 5.908], [4.724, 2.918, 11.259], [6.027, 9.98, 8.562], [9.657, 0.68, 8.242], [9.877, 2.876, 11.453], [5.428, 6.012, 7.802], [2.886, 7.628, 8.038], [1.308, 4.886, 8.324], [3.774, 5.939, 13.065], [0.294, 7.354, 11.164], [9.919, 5.189, 6.531], [6.809, 10.371, 9.973], [0.263, 5.066, 12.536], [6.574, 5.019, 8.439], [10.076, 2.051, 9.036], [5.82, 3.424, 6.115], [1.697, 3.169, 10.315], [3.884, 0.546, 14.025], [3.222, 4.528, 13.761], [0.795, 6.592, 12.541], [6.456, 7.503, 5.757], [5.42, 0.074, 13.963], [9.253, 5.39, 10.467], [7.07, 8.876, 7.971], [0.152, 7.361, 13.82], [4.88, 4.394, 10.698], [6.319, 4.74, 9.99], [9.459, 4.428, 11.786], [4.128, 3.638, 14.816], [8.243, 9.607, 10.461], [3.097, 2.569, 8.148], [2.08, 8.963, 5.952], [1.762, 10.338, 6.782], [2.645, 7.499, 6.433], [8.332, 1.097, 7.432], [2.472, 10.2, 8.226], [7.482, 9.965, 5.612], [10.321, 6.966, 8.481], [2.655, 9.142, 10.498], [4.007, 6.961, 5.744], [9.682, 6.919, 10.05], [3.33, 0.602, 12.396], [2.395, 1.121, 6.027], [9.388, 10.107, 9.406], [3.68, 4.702, 9.601], [0.201, 0.15, 7.112], [9.241, 6.435, 7.36], [7.943, 5.784, 8.052], [0.409, 2.171, 10.437], [3.154, 8.936, 8.96], [1.068, 0.79, 11.004], [2.444, 3.863, 9.036], [5.884, 4.93, 5.459], [5.582, 4.152, 20.524], [5.584, 7.653, 20.518], [8.11, 0.659, 20.719], [0.131, 7.728, 18.354], [8.107, 7.657, 20.716], [4.326, 0.652, 22.102], [2.683, 5.932, 17.14], [9.575, 4.155, 22.114], [2.856, 7.649, 20.709], [3.054, 9.935, 14.918], [10.154, 9.958, 14.579], [0.335, 0.665, 20.52], [9.572, 5.923, 18.627], [1.589, 6.146, 18.831], [4.327, 4.15, 22.107], [5.35, 4.04, 18.297], [0.075, 0.634, 18.517], [5.615, 2.404, 22.482], [9.426, 2.369, 18.697], [0.331, 4.153, 20.531], [9.576, 7.656, 22.102], [0.087, 4.097, 18.374], [8.042, 2.323, 17.202], [3.176, 2.398, 22.536], [6.678, 4.055, 16.785], [9.428, 9.375, 18.752], [0.367, 9.407, 22.465], [1.454, 9.352, 12.759], [1.744, 9.403, 20.997], [0.333, 7.651, 20.52], [2.86, 0.656, 20.711], [3.177, 9.4, 22.523], [4.298, 9.508, 18.304], [8.037, 5.906, 17.247], [5.217, 7.629, 18.426], [6.716, 5.848, 18.842], [8.426, 5.911, 22.535], [9.579, 0.656, 22.105], [5.586, 0.663, 20.522], [1.74, 2.403, 21.01], [1.362, 7.731, 16.562], [5.615, 9.404, 22.469], [1.414, 2.273, 18.79], [6.992, 5.905, 21.007], [7.972, 9.383, 17.266], [8.107, 4.156, 20.728], [9.15, 7.686, 16.879], [3.177, 5.905, 22.533], [1.189, 8.876, 14.751], [6.994, 9.407, 21.006], [7.874, 5.955, 15.203], [7.524, 9.104, 15.16], [5.358, 0.66, 18.464], [4.177, 5.726, 18.514], [4.324, 7.65, 22.097], [1.739, 5.9, 21.01], [8.428, 9.406, 22.534], [7.454, 4.153, 14.569], [0.366, 5.907, 22.481], [6.991, 2.406, 21.012], [1.433, 9.491, 18.76], [6.646, 0.617, 16.926], [6.752, 2.436, 18.877], [9.234, 0.581, 16.904], [3.956, 7.53, 16.746], [4.273, 2.322, 18.181], [6.747, 9.386, 18.92], [1.442, 4.336, 16.948], [8.428, 2.405, 22.541], [5.615, 5.904, 22.474], [0.367, 2.402, 22.484], [2.856, 4.152, 20.724], [6.566, 7.678, 16.989], [5.602, 3.714, 14.21], [8.82, 7.546, 14.928], [3.959, 4.268, 16.308], [8.126, 0.312, 14.148], [10.088, 9.16, 12.564], [2.63, 2.839, 17.448], [4.579, 6.923, 14.01], [9.124, 4.117, 16.913], [5.298, 1.208, 11.386], [2.764, 9.003, 17.479], [3.096, 2.798, 12.166], [5.34, 8.476, 15.193], [8.108, 2.321, 15.057]]}, "structure_after_r2SCAN": {"cell_angstrom": [10.5, 10.5, 28.0], "elements": "Si Si O O O O O Si O O Si O O O Si O O O Si O O Si Si O O O O Si O O O O Si O Si O Si O Si O O O O O Si O Si Si Si O O Si Si O O O O O O Si O O O O O Si O Si Si O Si O O O O Hf O Hf Hf Hf O O O O O O Hf Hf Hf O O O Hf Hf Hf O O O O O Hf O O O O Hf Hf O O Hf O Hf O O O Hf Hf O O O Hf Hf O O Hf O Hf Hf O Hf O Hf O O O O O O O O O O O O O O Li O Eu Li Li O O Li Li Li Eu O", "tags": "00011101010000001100100100011011000111101101111110000000010110110001011022212212211211211212211211212222111122221212121212111122212211111111222211111111111111", "positions_angstrom": [[7.484, 8.54, 6.423], [7.099, 0.85, 6.412], [1.597, 6.34, 6.081], [3.518, 2.125, 14.604], [4.726, 5.576, 11.792], [8.375, 7.935, 10.235], [4.735, 9.194, 9.09], [2.088, 10.219, 11.596], [6.748, 2.186, 5.545], [8.59, 9.985, 11.949], [2.865, 2.581, 6.548], [6.34, 3.605, 7.656], [8.898, 7.745, 6.47], [1.711, 3.65, 6.111], [1.023, 4.974, 6.722], [5.766, 0.5, 7.312], [2.337, 6.573, 12.375], [8.085, 4.362, 12.666], [5.43, 6.338, 6.187], [4.28, 2.982, 5.908], [4.74, 2.913, 11.29], [6.027, 9.98, 8.562], [9.657, 0.68, 8.242], [9.822, 2.858, 11.452], [5.428, 6.012, 7.802], [2.886, 7.628, 8.038], [1.308, 4.886, 8.324], [3.708, 5.95, 12.977], [0.189, 7.353, 11.175], [9.919, 5.189, 6.531], [6.844, 10.347, 9.956], [0.177, 5.043, 12.525], [6.574, 5.019, 8.439], [10.076, 2.051, 9.036], [5.82, 3.424, 6.115], [1.676, 3.157, 10.325], [3.81, 0.635, 13.966], [3.151, 4.535, 13.657], [0.748, 6.548, 12.506], [6.456, 7.503, 5.757], [5.343, 0.226, 13.731], [9.233, 5.351, 10.413], [7.07, 8.876, 7.971], [0.176, 7.354, 13.79], [4.9, 4.382, 10.716], [6.324, 4.732, 9.982], [9.381, 4.413, 11.759], [4.061, 3.693, 14.745], [8.26, 9.58, 10.43], [3.097, 2.569, 8.148], [2.08, 8.963, 5.952], [1.762, 10.338, 6.782], [2.645, 7.499, 6.433], [8.332, 1.097, 7.432], [2.472, 10.2, 8.226], [7.482, 9.965, 5.612], [10.321, 6.966, 8.481], [2.646, 9.167, 10.485], [4.007, 6.961, 5.744], [9.629, 6.894, 10.025], [3.174, 0.714, 12.384], [2.395, 1.121, 6.027], [9.401, 10.066, 9.362], [3.681, 4.676, 9.622], [0.201, 0.15, 7.112], [9.241, 6.435, 7.36], [7.943, 5.784, 8.052], [0.375, 2.169, 10.447], [3.154, 8.936, 8.96], [0.984, 0.763, 10.975], [2.439, 3.854, 9.05], [5.884, 4.93, 5.459], [5.549, 4.26, 20.381], [5.551, 7.76, 20.374], [8.076, 0.766, 20.575], [0.107, 7.82, 18.245], [8.073, 7.765, 20.572], [4.292, 0.76, 21.958], [2.672, 6.019, 17.063], [9.542, 4.262, 21.97], [2.822, 7.757, 20.565], [3.083, 9.967, 14.866], [10.354, 10.004, 14.693], [0.302, 0.773, 20.377], [9.549, 6.025, 18.508], [1.563, 6.236, 18.725], [4.294, 4.258, 21.964], [5.325, 4.136, 18.192], [0.053, 0.742, 18.384], [5.582, 2.512, 22.338], [9.399, 2.46, 18.563], [0.298, 4.26, 20.387], [9.542, 7.763, 21.959], [0.054, 4.199, 18.248], [8.012, 2.428, 17.096], [3.143, 2.506, 22.393], [6.644, 4.161, 16.665], [9.414, 9.494, 18.605], [0.334, 9.515, 22.321], [1.456, 9.307, 12.712], [1.71, 9.511, 20.854], [0.3, 7.759, 20.377], [2.826, 0.763, 20.568], [3.143, 9.508, 22.379], [4.301, 9.614, 18.166], [8.02, 6.019, 17.14], [5.207, 7.731, 18.302], [6.697, 5.96, 18.708], [8.392, 6.018, 22.392], [9.546, 0.764, 21.962], [5.553, 0.77, 20.379], [1.706, 2.51, 20.867], [1.373, 7.747, 16.487], [5.582, 9.511, 22.326], [1.376, 2.378, 18.655], [6.958, 6.013, 20.864], [7.959, 9.49, 17.156], [8.074, 4.263, 20.584], [9.135, 7.782, 16.781], [3.144, 6.013, 22.39], [1.296, 8.833, 14.702], [6.961, 9.515, 20.862], [7.805, 6.073, 15.094], [7.576, 9.237, 15.042], [5.338, 0.765, 18.337], [4.171, 5.82, 18.408], [4.291, 7.758, 21.954], [1.706, 6.007, 20.866], [8.395, 9.514, 22.39], [7.365, 4.255, 14.526], [0.332, 6.015, 22.338], [6.958, 2.514, 20.869], [1.404, 9.593, 18.624], [6.628, 0.719, 16.808], [6.723, 2.546, 18.749], [9.195, 0.703, 16.753], [3.946, 7.618, 16.656], [4.262, 2.426, 18.045], [6.732, 9.501, 18.794], [1.409, 4.453, 16.837], [8.394, 2.513, 22.398], [5.582, 6.012, 22.33], [0.334, 2.51, 22.341], [2.822, 4.259, 20.581], [6.565, 7.804, 16.876], [5.535, 3.76, 14.137], [8.816, 7.634, 14.858], [3.917, 4.369, 16.212], [8.428, 0.444, 14.127], [10.12, 8.926, 12.428], [2.598, 2.933, 17.307], [4.379, 6.994, 13.961], [9.086, 4.231, 16.814], [5.362, 1.248, 11.829], [2.757, 9.098, 17.381], [3.02, 2.826, 12.065], [5.34, 8.585, 15.064], [8.108, 2.475, 14.979]]}, "run_times": ["melt and quench of 2 cells with the learned potential PET-MAD, 64 runs (158 atoms): 2,385 to 8,023 s each on 4 vCPUs (AMD EPYC, Intel Xeon).", "r²SCAN relaxation in VASP, 128 runs (158 atoms): 841 to 3,343 s each on 16 vCPUs (AMD EPYC, Intel Xeon).", "HSE06 single point in VASP, 4 runs (158 atoms): 1,158 to 1,667 s each on 16 vCPUs (AMD EPYC, Intel Xeon)."]}